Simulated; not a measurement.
{"formula": "TiRh3Zn2", "space_group": "P4/mmm", "property": "relaxed structure and formation energy", "method": {"name": "r²SCAN", "program": "dft", "known_error": "On alloys and other crystals with few anions or none in our tests, it missed measured formation enthalpies by 0.05 eV per atom and volumes by 1.5% on average. Its competing phases and elements may have used any of our builds. Put on one zero, their energies agreed within 0.13 meV per atom in nine of ten, but about one magnetic run in fifty ended in another state."}, "notes": ["A learned potential took the relaxation's first steps, and DFT finished it. No distortion of lower symmetry was looked for, except any that an order of spins or orbitals brings, so the crystal may be unstable against one.", "The hull is built from a list of measured and predicted phases of these elements, in the same method. Most of those were relaxed by a learned potential and then loosely by DFT, which in a few left the potential's cell as it was.", "In our tests the cohesive energies of 22 transition metals missed by 0.4 eV per atom on average, and a compound carries its elements' errors in proportion.", "The states at the Fermi level are averaged over about 0.1 eV.", "A label such as Rh1 counts that element's sites, in the structure's order.", "The formation energy is relative to ω-Ti (lower in r²SCAN than its usual form), fcc Rh and hcp Zn."], "structure": {"cell": {"a": 3.051, "c": 8.849}, "sites": [["Ti", "1a", 0, 0, 0], ["Rh", "1d", 0.5, 0.5, 0.5], ["Rh", "2h", 0.5, 0.5, 0.1664], ["Zn", "2g", 0, 0, 0.34]], "relaxed_in": "r²SCAN", "before_relaxation": {"source": "a calculated one from the Alexandria database", "space_group": "P4/mmm", "cell": {"a": 3.081, "c": 8.955}, "sites": [["Ti", "1a", 0, 0, 0], ["Rh", "1d", 0.5, 0.5, 0.5], ["Rh", "2h", 0.5, 0.5, 0.1651], ["Zn", "2g", 0, 0, 0.3396]]}}, "values": {"formation_energy_eV_per_atom": -0.702, "energy_above_hull_meV_per_atom": 41, "cohesive_energy_eV_per_atom": 4.69, "band_gap_eV": 0.0, "states_at_fermi_level_per_eV_per_atom": 0.34, "unenhanced_sommerfeld_coefficient_mJ_per_K2_per_mol_of_atoms": 0.79, "density_g_per_cm3": 9.82, "volume_Å3_per_atom": 13.73, "magnetic_order": "none", "dimensions_of_bonding": 3, "is_polar": false, "nearest_neighbours_Å": {"Rh–Zn": 2.58, "Ti–Rh": 2.61}, "neighbours": {"Ti": "8 Rh at 2.61 Å, 2 Zn at 3.01 Å and 4 Ti at 3.05 Å", "Rh1": "8 Zn at 2.58 Å and 6 Rh (2 at 2.95 and 4 at 3.05 Å)", "Rh2": "4 Ti at 2.61 Å, 4 Zn at 2.65 Å and 6 Rh (2 at 2.95 and 4 at 3.05 Å)", "Zn": "8 Rh (4 at 2.58 and 4 at 2.65 Å), 5 Zn (1 at 2.83 and 4 at 3.05 Å) and 1 Ti at 3.01 Å"}, "lowest_mixture_of_other_formulas": [{"formula": "TiRh4Zn3", "space_group": "P4/mmm", "share_of_atoms": 0.667, "formation_energy_eV_per_atom": -0.679, "structure_is_from": "OQMD"}, {"formula": "TiRh2Zn", "space_group": "Fm-3m", "share_of_atoms": 0.333, "formation_energy_eV_per_atom": -0.856, "structure_is_from": "the Materials Project"}], "energy_above_that_mixture_meV_per_atom": 36}, "notes_on_the_results": {"notes": ["The crystal lies 41 meV per atom above another structure of this formula, one from Alexandria in space group Cmmm. That structure has a formation energy of −0.743 eV per atom and 13.7 Å³ per atom, and is listed with 12 atoms in its primitive cell. On its own mesh of k-points, that structure's gap is zero in r²SCAN.", "No lower state came from starting with parallel spins."]}, "run_times": {"relaxation_and_ground_state": ["The learned potential PET-MAD, first guess at the structure, which DFT may not use (6 atoms): 10 s on 4 vCPUs (AMD EPYC).", "r²SCAN single point, 5 runs (6 atoms): from 8 s (384 k-points, light settings) to 15 s (128 k-points, spin-polarised) on 4 vCPUs (Intel Xeon), summing to 63 s.", "r²SCAN relaxation (6 atoms, 432 k-points, 6 steps): 19 s on 4 vCPUs (Intel Xeon).", "r²SCAN single point with band energies (6 atoms, 486 k-points, bands at 247 k-points): 25 s on 4 vCPUs (Intel Xeon).", "Together these used 7.8 vCPU-minutes."]}}